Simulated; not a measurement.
{"material": "amorphous Fe₅₈B₂₆Ta₁₆", "nominal_atomic_percent": {"B": 26.0, "Fe": 58.0, "Ta": 16.0}, "how_its_cells_were_made": "The learned potential PET-OMat-S 1.0 cooled 4 melts of about 100 atoms (starting temperature 3600 to 3900 K) at 98 to 110 K/ps, with its pressure corrected to DFT's, to 45% of their starting temperature, and then to 300 K in a few ps. VASP, in r²SCAN at one k-point, with collinear spin from a ferromagnetic start, then relaxed each glass's atoms and volume at 0 K. So fast a quench leaves more disorder than a real glass has, and the composition may really crystallise or unmix.", "cell": "Number 3 of 4. One cell's values scatter about the glass's.", "atoms_in_the_cell": {"B": 26, "Fe": 58, "Ta": 16}, "structure": {"method": "A learned potential's quench, relaxed in r²SCAN by VASP.", "cubic_cell_side_angstrom": 10.326, "positions_angstrom": {"B": [[1.56, 6.25, 8.35], [1.17, 6.49, 4.96], [5.82, 1.79, 7.66], [5.92, 8.66, 6.82], [3.47, 5.77, 1.98], [8.62, 4.91, 2.2], [4.26, 8.23, 9.81], [5.76, 5.79, 7.64], [7.26, 8.75, 9.78], [8.96, 8.41, 0.1], [1.53, 1.85, 4.73], [9.88, 1.28, 9.38], [6.66, 4.78, 6.62], [0.2, 4.98, 8.78], [1.42, 2.4, 3.14], [1.29, 9.63, 2.13], [4.58, 8.46, 1.23], [5.93, 5.63, 9.39], [9.17, 7.0, 6.62], [1.14, 9.43, 5.0], [8.69, 1.98, 6.22], [5.41, 3.35, 4.37], [9.07, 0.59, 5.26], [9.07, 1.48, 2.51], [2.13, 9.63, 8.36], [8.72, 8.22, 3.37]], "Fe": [[0.22, 5.58, 6.85], [2.79, 7.81, 2.06], [0.23, 3.15, 9.75], [1.3, 6.05, 2.87], [1.58, 1.26, 8.7], [3.33, 5.6, 4.14], [7.95, 10.28, 3.62], [0.23, 0.47, 3.62], [9.69, 2.5, 4.48], [6.82, 8.17, 4.46], [4.56, 1.57, 5.92], [2.25, 7.89, 9.43], [2.71, 10.06, 6.25], [0.03, 3.76, 2.21], [3.9, 6.09, 8.67], [5.03, 6.5, 0.74], [7.02, 1.06, 1.74], [6.35, 5.31, 4.65], [0.2, 9.57, 9.35], [8.73, 2.36, 0.68], [2.73, 7.96, 4.77], [7.56, 6.77, 10.28], [0.77, 8.15, 0.88], [2.47, 2.15, 6.53], [10.09, 6.99, 9.26], [8.45, 8.32, 8.1], [4.75, 9.34, 5.18], [9.24, 0.26, 7.57], [6.09, 1.77, 9.88], [9.44, 9.59, 1.86], [5.58, 9.89, 0.14], [3.53, 8.08, 7.4], [8.63, 4.15, 5.99], [7.23, 6.88, 6.36], [5.02, 4.5, 2.62], [9.16, 8.85, 5.4], [0.57, 0.69, 6.07], [8.32, 0.13, 10.16], [0.03, 2.9, 7.3], [6.64, 2.88, 5.96], [4.87, 6.87, 5.88], [3.43, 2.76, 4.12], [4.91, 7.22, 3.16], [9.34, 6.85, 1.71], [5.65, 1.35, 3.84], [2.54, 6.1, 6.48], [4.15, 4.31, 0.1], [5.04, 9.75, 2.69], [5.75, 3.83, 8.38], [3.98, 2.31, 8.88], [5.92, 7.66, 8.6], [0.53, 1.07, 1.08], [0.52, 8.22, 3.55], [2.57, 3.95, 2.3], [6.99, 6.04, 2.5], [2.28, 2.58, 0.42], [6.87, 10.2, 8.36], [9.35, 4.92, 0.26]], "Ta": [[7.02, 8.52, 1.73], [2.91, 10.1, 0.43], [7.57, 3.25, 3.31], [1.28, 4.15, 4.98], [6.94, 0.33, 6.02], [8.01, 2.44, 8.39], [4.54, 1.99, 1.56], [2.24, 4.01, 8.25], [6.83, 4.12, 0.56], [9.17, 6.06, 4.32], [2.84, 0.27, 3.53], [8.14, 5.4, 8.3], [1.65, 5.54, 0.33], [4.41, 10.25, 8.14], [4.31, 4.23, 6.28], [0.85, 8.18, 6.97]]}}, "density": {"method": "The volume that VASP's r²SCAN gave after the learned potential's quench.", "known_error": "Against 31 measured amorphous metals it was 3% high on average, and its root-mean-square error in a change was 9%.", "g_per_cm3": 9.68}}